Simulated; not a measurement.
{"title": "On bare MgO(100), one Mg atom takes 2 Me₂amd", "sort": "removal by an acid", "process": "A model of a step in thermal atomic layer etching. Materials and reagents are varied systematically, so this pair needn't be a known or workable etch.", "surface": "bare MgO(100). The reacting atom is one of the top Mg atoms, chosen for its low coordination. It starts with 5 O as neighbours.", "notation": "Each energy is that of its equation's right side less the left, so it's negative where energy is released. What isn't in square brackets is a gas. Me₂amd is N,N'-dimethylacetamidinate.", "series": [{"series": "On oxides, a metal atom takes 2 Me₂amd", "what_changes": "the surface", "here": "bare MgO(100)"}, {"series": "On the (100) face of a rock-salt oxide, a metal atom takes 2 Me₂amd", "what_changes": "the compound", "here": "MgO"}, {"series": "On bare MgO(100), one Mg atom takes 2 of an anionic ligand", "what_changes": "the ligand", "here": "Me₂amd"}, {"series": "On bare MgO(100), one Mg atom takes one Me₂amd after another", "what_changes": "their number", "here": 2}, {"series": "On oxides, a metal atom takes as many Me₂amd as its valence", "what_changes": "the surface", "here": "bare MgO(100)"}], "method": {"slab": "The slab was cut from the bulk crystal, with 3 planes, of which the lowest is held. Its back is bare and relaxed. For this record DFT relaxed all but the 32 held atoms of the slab's 96 (Mg₄₈O₄₈), in a periodic cell of 11.87 by 11.87 Å at 90° (1.41 nm²) that is 25 Å high.", "dft": "Plane-wave PAW DFT in our DFT code, with a cutoff of 570 eV (around which the plane waves fade out), the Γ point alone, Gaussian smearing of 0.02 eV and a dipole correction. Each gas is one molecule in a box, at the same cutoff. Structures were converged on r²SCAN+rVV10's own forces, to 0.03 eV/Å unless a doubt says otherwise, by our optimiser, in which a learned potential only chooses the next point. Each energy is then a single point with a search for lower electronic states, magnetic ones included. The values in HSE06-D3(BJ), rev-vdW-DF2, RPBE and ωB97M-V are such single points on r²SCAN+rVV10's structures, and not those methods' own minima or saddles. RPBE has no dispersion term, so can put a state that dispersion binds, as it does a large adsorbed molecule, far too high.", "search": "Each changed surface was searched with the potential PET-MAD-S 1.6, learned from r²SCAN without spin, with D3(BJ) added, in 432 to 528 relaxations from random starts, short hot dynamics, ligands placed anew, hops of anions and hops of protons. Only forms in which every ligand is whole and bonded to the reacting atom, and no other metal atom has moved by over 1.6 Å, were counted. Those counts include a deeper search, from new starts and with more moves of anions, for the surface with 1 Me₂amd on its Mg atom and 1 H on its O atoms, the surface with 2 Me₂amd on its Mg atom and 2 H on its O atoms and the surface without its Mg atom and with 2 H in its place. The vacancy was also searched without the limit on moves, which gained 0.1 eV at most. Molecules' shapes and spins were searched with the learned potential OrbMol-v2. DFT relaxed the lowest one or few of each, and its own lowest is given. A lower form may exist.", "crystal": "The bulk crystal is MgO in the space group Fm-3m, relaxed in r²SCAN+rVV10, with a 8×8×8 mesh of k-points."}, "known_errors": ["This sort missed our check against whether acetylacetone etches oxide powders continuously, a little or not at all, which tests only an order. Over 9 cases, the energy of an atom's whole removal from one flat face in r²SCAN+rVV10 put 7 of 20 like pairs (35%) in the measured order, where the mark was 75% and chance gives 50%. So these energies alone don't tell which oxides an acid etches. No other acid was tested. Split afterwards, 4 of 6 pairs of one valence were right, but only 3 of the other 14. The likely reason is that these energies lack the entropy of the gas that is used up, and so favour a metal that takes more ligands.", "A search with twice the effort and another seed led DFT to a form of one of the changed surfaces over 0.1 eV lower in 11 of 46 repeated cases (by up to 1.33 eV). Those repeats were made without any deeper search. On halides, slabs with 1.5 to 2.1 times the atoms changed 12 cases' energies by 0.076 eV on average (2.1% of their mean size), and by at most 0.22. VASP, on the same structures and where it found the same total moments, changed 26 cases' energies by 0.035 eV on average (1.3% of their mean size), and by at most 0.18. A finer k-mesh changed 24 cases' energies by 0.007 eV on average (0.2% of their mean size), and by at most 0.08.", "With two or more ligands on the atom, one search alone can miss a far lower form. ", "Molecules and crystals passed our check of the changes between like cases, against measured or tabulated enthalpies, which include the vibrations that these energies lack. r²SCAN+rVV10's mean errors, with their shares of the enthalpies' mean size, were 0.17 eV (5%) for 19 sublimations of halides, 0.10 eV (9%) for 13 gaseous dimers and adducts, 0.31 eV (33%) for 9 gas reactions that each exchange two to four F for Cl (half of it from InF₃ alone) and 0.33 eV (35%) for 4 reactions that form gaseous acetylacetonates. In the first two groups its values mostly lie above the enthalpies. On r²SCAN+rVV10's structures the four shares were 4, 8, 50 and 52% in HSE06-D3(BJ); 11, 10, 39 and 46% in rev-vdW-DF2; 43, 42, 41 and 53% in RPBE; 4, 5, 35 and 24% in ωB97M-V.", "Energies are electronic ones, extrapolated to no smearing, with no zero-point, thermal or entropy terms and no spin–orbit coupling. They hold for this slab and coverage, and the slab's size wasn't varied for this case.", "These are differences between minima. No barrier was calculated, nor any decomposition of the ligands, and each gas is the one written molecule, though some would condense or form larger ones."], "values": [{"quantity": "energy to take up the last ligand from its acid", "definition": "[the surface with 1 Me₂amd on its Mg atom and 1 H on its O atoms] + H(Me₂amd) → [the surface with 2 Me₂amd on its Mg atom and 2 H on its O atoms]", "eV": {"r²SCAN+rVV10": -0.28, "HSE06-D3(BJ)": -0.32, "rev-vdW-DF2": -0.12, "RPBE": 0.94, "ωB97M-V": -0.34}, "agreement": "The 4 methods with dispersion agree on the sign, and span 0.22 eV, or 79% of r²SCAN+rVV10's value. RPBE, without dispersion, has the opposite sign to r²SCAN+rVV10."}, {"quantity": "energy for the atom to leave with its ligands", "definition": "[the surface with 2 Me₂amd on its Mg atom and 2 H on its O atoms] → [the surface without its Mg atom and with 2 H in its place] + Mg(Me₂amd)₂", "eV": {"r²SCAN+rVV10": 2.85, "HSE06-D3(BJ)": 3.3, "rev-vdW-DF2": 2.4, "RPBE": 0.38, "ωB97M-V": 2.94}, "agreement": "The 4 methods with dispersion agree on the sign, and span 0.90 eV, or 32% of r²SCAN+rVV10's value. RPBE, without dispersion, has the same sign as r²SCAN+rVV10."}, {"quantity": "energy of the whole removal from this site", "definition": "[the starting surface] + 2 H(Me₂amd) → [the surface without its Mg atom and with 2 H in its place] + Mg(Me₂amd)₂", "eV": {"r²SCAN+rVV10": 1.64, "HSE06-D3(BJ)": 1.88, "rev-vdW-DF2": 1.59, "RPBE": 1.59, "ωB97M-V": 1.73}, "agreement": "The 4 methods with dispersion agree on the sign, and span 0.29 eV, or 18% of r²SCAN+rVV10's value. RPBE, without dispersion, has the same sign as r²SCAN+rVV10."}, {"quantity": "energy of the whole removal from the bulk crystal", "definition": "[one Mg atom's share of the bulk crystal] + 2 H(Me₂amd) → Mg(Me₂amd)₂ + H₂O", "eV": {"r²SCAN+rVV10": 2.09, "HSE06-D3(BJ)": 2.25, "rev-vdW-DF2": 1.85, "RPBE": 1.37, "ωB97M-V": 2.12}, "agreement": "The 4 methods with dispersion agree on the sign, and span 0.40 eV, or 19% of r²SCAN+rVV10's value. RPBE, without dispersion, has the same sign as r²SCAN+rVV10."}], "notes": ["In the search for the surface with 1 Me₂amd on its Mg atom and 1 H on its O atoms, the learned potential met a form 0.25 eV below its own lowest, in which a proton went back to a ligand or to a metal atom, and which DFT didn't calculate. That form was passed over, so the state may be metastable.", "In the search for the surface with 2 Me₂amd on its Mg atom and 2 H on its O atoms, the learned potential met a form 1.18 eV below its own lowest, in which a ligand was no longer bonded to the reacting atom, and which DFT didn't calculate. That form was passed over, so the state may be metastable.", "With 2 Me₂amd, the Mg atom has moved 2.9 Å from its site, and is already partly removed."], "states": {"about": "All of these are r²SCAN+rVV10's, unless a key names another method. An atom's number is its place in the cell, and a bonded neighbour is any atom within about 1.3 times the sum of the covalent radii. A slab's gap and edges are those of the whole thin slab at its k-points, surface states and underside included, so they aren't the material's own. Where a molecule has no bound empty level, its LUMO is a state of its box. The dipole is the whole cell's, and is positive where its positive end is on top. Numbers differ from state to state. Positions are those of the reacting atom, its ligands and their bonded neighbours, or of the atoms around a vacancy, with the vacuum along +z.", "each": [{"state": "the starting surface", "formula": "Mg₄₈O₄₈", "bonded_neighbours_Å": {"Mg74": "O58 2.08, O90 2.10, O89 2.10, O85 2.10, O86 2.10"}, "bonds_that_tie_it_to_the_surface_Å": {"Mg74": [2.08, 2.1, 2.1, 2.1, 2.1]}, "bader_charges_e": {"Mg74": 1.74}, "gap_eV": {"r²SCAN+rVV10": 4.09, "HSE06-D3(BJ)": 4.89}, "band_edges_from_the_vacuum_eV": {"r²SCAN+rVV10": {"highest_filled": -5.45, "lowest_empty": -1.36}, "HSE06-D3(BJ)": {"highest_filled": -6.1, "lowest_empty": -1.22}}, "dipole_e_Å": 0.0, "positions_Å": "O58 5.91 2.96 8.12; Mg74 5.91 2.96 10.20; O85 4.43 1.48 10.24; O86 4.43 4.44 10.24; O89 7.40 1.48 10.24; O90 7.40 4.44 10.24"}, {"state": "the surface with 1 Me₂amd on its Mg atom and 1 H on its O atoms", "formula": "Mg₄₈C₄H₁₀N₂O₄₈", "other_starts_relaxed_by_dft_lie_higher_by_eV": [0.0, 0.46], "bonded_neighbours_Å": {"Mg74": "O90 2.05, O89 2.14, O86 2.14, O58 2.25, O85 2.26, N97 2.14", "H112": "O85 1.01, Mg73 2.13"}, "bonds_that_tie_it_to_the_surface_Å": {"Mg74": [2.05, 2.14, 2.14, 2.25, 2.26]}, "ligands'_bonds_to_metal_atoms_Å": ["Me₂amd: N97–Mg74 2.14, N101–Mg73 2.23"], "rise_from_its_starting_place_Å": 0.2, "bader_charges_e": {"Mg74": 1.75, "N97": -1.35, "N101": -1.33, "sum over the ligands": -0.85}, "gap_eV": {"r²SCAN+rVV10": 3.23, "HSE06-D3(BJ)": 3.88}, "dipole_e_Å": 0.06}, {"state": "the surface with 2 Me₂amd on its Mg atom and 2 H on its O atoms", "formula": "Mg₄₈C₈H₂₀N₄O₄₈", "other_starts_relaxed_by_dft_lie_higher_by_eV": [0.02, 0.18, 0.22], "bonded_neighbours_Å": {"Mg74": "O86 1.95, N101 2.09, N117 2.12, N113 2.12, N97 2.15, C115 2.49, C99 2.50", "H112": "O85 0.97", "H128": "O90 0.97"}, "bonds_that_tie_it_to_the_surface_Å": {"Mg74": [1.95]}, "ligands'_bonds_to_metal_atoms_Å": ["Me₂amd: N97–Mg74 2.15, N97–Mg75 2.34, C99–Mg74 2.50, N101–Mg74 2.09", "Me₂amd: N113–Mg70 2.34, N113–Mg74 2.12, C115–Mg74 2.49, N117–Mg74 2.12"], "rise_from_its_starting_place_Å": 2.07, "bader_charges_e": {"Mg74": 1.73, "N97": -1.4, "N101": -1.38, "N113": -1.4, "N117": -1.39, "sum over the ligands": -1.81}, "gap_eV": {"r²SCAN+rVV10": 3.78, "HSE06-D3(BJ)": 4.38}, "band_edges_from_the_vacuum_eV": {"r²SCAN+rVV10": {"highest_filled": -4.63, "lowest_empty": -0.85}, "HSE06-D3(BJ)": {"highest_filled": -5.17, "lowest_empty": -0.79}}, "dipole_e_Å": 0.52, "positions_Å": "Mg70 2.85 3.01 10.30; Mg74 4.53 4.42 12.27; Mg75 5.88 6.04 10.29; O85 4.43 1.45 10.27; O86 4.34 4.55 10.34; O90 7.49 4.48 10.26; N97 6.01 5.94 12.62; C98 6.10 7.30 13.12; C99 6.79 4.99 13.17; C100 8.03 5.30 13.95; N101 6.39 3.74 12.95; C102 7.18 2.64 13.42; H103 5.25 7.86 12.72; H104 7.02 7.81 12.80; H105 6.03 7.35 14.21; H106 7.90 5.02 15.00; H107 8.86 4.70 13.57; H108 8.29 6.35 13.90; H109 8.20 2.63 13.01; H110 6.72 1.70 13.11; H111 7.28 2.62 14.52; H112 5.11 2.11 10.46; N113 2.92 3.09 12.64; C114 2.67 1.76 13.18; C115 2.20 4.12 13.11; C116 0.91 3.93 13.86; N117 2.71 5.32 12.89; C118 2.04 6.49 13.41; H119 3.48 1.10 12.85; H120 1.73 1.32 12.82; H121 2.66 1.75 14.27; H122 0.51 2.93 13.72; H123 0.18 4.67 13.53; H124 1.07 4.08 14.94; H125 1.07 6.69 12.93; H126 1.87 6.43 14.50; H127 2.66 7.37 13.22; H128 6.91 3.94 10.81"}, {"state": "H(Me₂amd)", "formula": "C₄H₁₀N₂", "other_starts_relaxed_by_dft_lie_higher_by_eV": [0.05], "bonded_neighbours_Å": {"H1": "N2 1.00"}, "bader_charges_e": {"H1": 0.39, "N6": -1.24}}, {"state": "the surface without its Mg atom and with 2 H in its place", "formula": "Mg₄₇H₂O₄₈", "other_starts_relaxed_by_dft_lie_higher_by_eV": [0.28], "bonded_neighbours_Å": {"H96": "O84 0.97", "H97": "O89 0.97", "O89": "H97 0.97, Mg78 2.12, Mg42 2.19, Mg74 2.20, Mg77 2.20", "O84": "H96 0.97, Mg69 2.12, Mg37 2.19, Mg70 2.20, Mg73 2.20", "O58": "Mg10 2.01, Mg42 2.04, Mg37 2.04, Mg38 2.06, Mg41 2.06", "O88": "Mg76 2.01, Mg73 2.05, Mg77 2.05, Mg41 2.10", "O85": "Mg71 2.01, Mg70 2.05, Mg74 2.05, Mg38 2.10"}, "gap_eV": {"r²SCAN+rVV10": 3.96, "HSE06-D3(BJ)": 4.78}, "dipole_e_Å": 0.04, "positions_Å": "O58 5.91 2.96 8.05; O84 4.41 1.46 10.28; O85 4.33 4.55 10.27; O88 7.50 1.37 10.27; O89 7.42 4.46 10.28; H96 5.07 2.12 10.54; H97 6.75 3.80 10.54"}, {"state": "Mg(Me₂amd)₂", "formula": "MgC₈H₁₈N₄", "bonded_neighbours_Å": {"Mg1": "N17 2.05, N2 2.05, N21 2.05, N6 2.05, C19 2.43, C4 2.43"}, "bader_charges_e": {"Mg1": 1.72, "N2": -1.39, "N6": -1.39, "N17": -1.39, "N21": -1.39}, "homo_lumo_gap_eV": {"r²SCAN+rVV10": 4.22, "HSE06-D3(BJ)": 4.47}, "positions_Å": "Mg1 10.06 9.39 10.57; N2 10.17 9.03 12.58; C3 10.94 8.70 13.75; C4 8.86 9.24 12.68; C5 8.14 9.14 13.99; N6 8.25 9.54 11.53; C7 6.84 9.80 11.47; H8 10.90 9.47 14.53; H9 10.62 7.76 14.23; H10 11.98 8.57 13.47; H11 8.31 8.16 14.44; H12 7.07 9.31 13.90; H13 8.55 9.87 14.70; H14 6.57 10.03 10.44; H15 6.23 8.94 11.77; H16 6.53 10.66 12.08; N17 10.71 8.41 8.89; C18 10.81 7.21 8.10; C19 11.26 9.55 8.46; C20 11.99 9.62 7.15; N21 11.10 10.59 9.27; C22 11.62 11.89 8.94; H23 10.29 6.41 8.62; H24 10.36 7.31 7.11; H25 11.85 6.88 7.96; H26 12.78 8.86 7.12; H27 12.43 10.59 6.97; H28 11.31 9.38 6.33; H29 11.21 12.30 8.01; H30 11.37 12.59 9.74; H31 12.72 11.90 8.84"}, {"state": "H₂O", "formula": "H₂O", "bonded_neighbours_Å": {"H1": "O2 0.96"}, "bader_charges_e": {"H1": 0.57, "O2": -1.14}}]}, "run_times": ["r²SCAN+rVV10 relaxation in our DFT code, with the learned potential PET-MAD choosing the steps, 12 runs (96 to 128 atoms): 30 to 177 s each on 16 vCPUs (AMD EPYC, Intel Xeon).", "r²SCAN+rVV10 single point in our DFT code, with a search for lower electronic states, 12 runs (96 to 128 atoms): 42 to 111 s each on 16 vCPUs (AMD EPYC, Intel Xeon).", "search for low forms with the learned potential PET-MAD and D3(BJ), 8 runs (97 to 128 atoms): 1,243 to 2,956 s each on 16 vCPUs (AMD EPYC, Intel Xeon).", "search for low forms with the learned potential PET-MAD and D3(BJ) (96 atoms): 1,757 s on 32 vCPUs (AMD EPYC).", "rev-vdW-DF2 single point in our DFT code, with a search for lower electronic states, 5 runs (96 to 128 atoms): 24 to 125 s each on 16 vCPUs (AMD EPYC, Intel Xeon).", "RPBE single point in our DFT code, with a search for lower electronic states, 5 runs (96 to 128 atoms): 19 to 43 s each on 16 vCPUs (AMD EPYC, Intel Xeon).", "HSE06-D3(BJ) single point in our DFT code, with a search for lower electronic states, 2 runs (96 to 128 atoms): 13 to 16 s each on one H100.", "ωB97M-V single point in our DFT code, with a search for lower electronic states, 3 runs (96 to 97 atoms): 21 to 29 s each on one H200.", "HSE06-D3(BJ) single point in our DFT code, with a search for lower electronic states (112 atoms): 246 s on 16 vCPUs (Intel Xeon).", "ωB97M-V single point in our DFT code, with a search for lower electronic states (112 atoms): 3,224 s on 16 vCPUs (Intel Xeon).", "ωB97M-V single point in our DFT code, with a search for lower electronic states (128 atoms): 28 s on one H100.", "search for a molecule's low forms with the learned potential OrbMol-v2, 3 runs (3 to 31 atoms): 8 to 198 s each on 8 vCPUs (AMD EPYC).", "r²SCAN+rVV10 relaxation of a molecule in our DFT code, with the learned potential OrbMol-v2 choosing the steps, 4 runs (3 to 31 atoms): 14 to 68 s each on 16 vCPUs (AMD EPYC, Intel Xeon).", "r²SCAN+rVV10 single point of a molecule in our DFT code, with a search for lower electronic states, 3 runs (3 to 16 atoms): 32 to 47 s each on 8 vCPUs (AMD EPYC).", "rev-vdW-DF2 single point of a molecule in our DFT code, with a search for lower electronic states, 2 runs (3 to 16 atoms): 18 to 47 s each on 8 vCPUs (AMD EPYC).", "RPBE single point of a molecule in our DFT code, with a search for lower electronic states, 2 runs (3 to 16 atoms): 11 to 29 s each on 8 vCPUs (AMD EPYC).", "HSE06-D3(BJ) single point of a molecule in our DFT code, with a search for lower electronic states, 2 runs (16 to 31 atoms): 27 to 121 s each on 16 vCPUs (AMD EPYC, Intel Xeon).", "ωB97M-V single point of a molecule in our DFT code, with a search for lower electronic states, 2 runs (16 to 31 atoms): 129 to 244 s each on 16 vCPUs (AMD EPYC).", "HSE06-D3(BJ) single point in our DFT code, with a search for lower electronic states, 2 runs (97 atoms): 15 to 19 s each on one H200.", "r²SCAN+rVV10 single point of a molecule in our DFT code, with a search for lower electronic states (31 atoms): 122 s on 16 vCPUs (Intel Xeon).", "rev-vdW-DF2 single point of a molecule in our DFT code, with a search for lower electronic states (31 atoms): 117 s on 16 vCPUs (Intel Xeon 6975P-C).", "RPBE single point of a molecule in our DFT code, with a search for lower electronic states (31 atoms): 44 s on 16 vCPUs (Intel Xeon).", "HSE06-D3(BJ) single point of a molecule in our DFT code, with a search for lower electronic states (3 atoms): 20 s on 8 vCPUs (AMD EPYC).", "ωB97M-V single point of a molecule in our DFT code, with a search for lower electronic states (3 atoms): 66 s on 8 vCPUs (AMD EPYC).", "r²SCAN+rVV10 single point of the bulk crystal in our DFT code, with a search for lower electronic states (2 atoms): 5 s on 16 vCPUs (AMD EPYC).", "rev-vdW-DF2 single point of the bulk crystal in our DFT code, with a search for lower electronic states (2 atoms): 4 s on 16 vCPUs (AMD EPYC).", "RPBE single point of the bulk crystal in our DFT code, with a search for lower electronic states (2 atoms): 4 s on 16 vCPUs (AMD EPYC).", "HSE06-D3(BJ) single point of the bulk crystal in our DFT code, with a search for lower electronic states (2 atoms): 14 s on one H200.", "ωB97M-V single point of the bulk crystal in our DFT code, with a search for lower electronic states (2 atoms): 16 s on one H100."]}